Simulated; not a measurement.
{"formula": "AgGeTeO6", "space_group": "C2/c", "property": "lattice thermal conductivity", "of": {"temperature_K": 600}, "method": {"name": "the phonons' Boltzmann equation with three-phonon, four-phonon and isotope scattering but none by spins, and wave-like tunnelling between branches, on forces from r²SCAN", "program": "The DFT code, phono3py 4.13 and FourPhonon 1.3, with our own scripts for the force constants", "known_error": "In our test of r²SCAN near 300 K on 44 crystals that are bonded in three dimensions, it lay typically 13% above single crystals' measured values and 50% above polycrystals', and one in ten was off by a factor of 2. None of those was a metal or a magnet, or held hydrogen."}, "notes": ["The crystal is taken as perfectly ordered, and any mixing of its elements on one kind of site, as in a solid solution, would usually lower the conductivity, and greatly if their masses differ widely.", "The conductivity is a mean over directions, for the perfect lattice as it is at 0 K, whether or not that survives to this temperature.", "The force constants were fitted to the forces in 40 randomly displaced supercells, with Born charges found by perturbation theory with PBEsol+U, on the crystal as relaxed in that, with a U of 5 eV on Ag.", "The forces are those of the antiferromagnetic state that was calculated, at 0 K. Heat that the spins carry is left out, and so is their scattering of phonons. That scattering would lower the lattice's part, above all where the spins are disordered. In our test at 300 K, MnF₂, MnO and MnTe, and NiO and Fe₂O₃ with a U, came out at 0.7 to 1.4 times their measured conductivities, but Cr₂O₃ at 3.4 times.", "The strongest bonds set the cubic forces' share, which says little of a loosely held atom.", "The carriers' medians are weighted by the heat that each mode carries, and that of the free path needn't be the product of the other two. These medians follow whichever modes still carry the heat, so more scattering can raise them.", "The carriers' speed along a direction is only its part that way, and the figures that name no direction are of the mean.", "Branches are counted from the lowest at each wavevector.", "The phonons' mesh has 350 wavevectors, and a listed mode's share of the heat is that of all its equivalent wavevectors together. The modes nearest Γ also stand for the longer waves that the mesh misses, so their shares, and those of the lowest frequencies, depend on the mesh.", "Tunnelling between branches is in the conductivity, and is left out of the shares of the heat and of the medians.", "An element's sites are numbered in the order in which the structure lists them.", "The heat capacity and the diffusivity too are the vibrations' alone.", "Wavevectors q are in the reciprocal axes of the conventional cell.", "The values leave out spin–orbit coupling.", "The remaining notes are on the crystal's structure and ground state.", "r²SCAN can choose the wrong magnetic order, or give one to a crystal that really has none."], "caution": "The crystal's structure or ground state is in some doubt; see the notes after the results.", "structure": {"cell": {"a": 5.027, "b": 8.854, "c": 9.692, "beta": 93.04}, "sites": [["Ag", "4a", 0, 0, 0], ["Ge", "4e", 0, 0.3635, 0.25], ["Te", "4e", 0, 0.6972, 0.25], ["O", "8f", 0.1408, 0.4734, 0.8577], ["O", "8f", 0.1939, 0.2201, 0.3556], ["O", "8f", 0.1968, 0.154, 0.8622]], "relaxed_in": "r²SCAN", "starting_structure": "a calculated one from the Alexandria database"}, "values": {"conductivity_W_per_m_K": 4.6, "conductivity_by_axis_W_per_m_K": {"a": 5.7, "b": 6.0, "c": 2.2}, "isotopically_pure_conductivity_W_per_m_K": 4.7, "conductivity_in_100_nm_grains_W_per_m_K": 3.6, "conductivity_by_axis_within_one_100_nm_grain_W_per_m_K": {"a": 4.4, "b": 4.5, "c": 1.7}, "frequency_below_which_heat_is_carried_in_100_nm_grains_cm-1": {"50%": 77, "90%": 270}, "percent_of_heat_by_the_lowest_three_branches_in_100_nm_grains": 51, "lattice_thermal_diffusivity_mm2_per_s": 1.5, "isochoric_heat_capacity_MJ_per_m3_K": 3.16, "heat_carriers": {"median_free_path_nm": 20, "median_speed_km_per_s": 2.8, "median_lifetime_ps": 7.1, "percent_of_heat_capacity_that_carries_half_the_heat": 1.1}, "heat_carriers_along_the_best_direction": {"median_speed_km_per_s": 2.4, "median_lifetime_ps": 7.0, "percent_of_heat_capacity_that_carries_half_the_heat": 0.7}, "heat_carriers_along_the_worst_direction": {"median_speed_km_per_s": 1.7, "median_lifetime_ps": 11, "percent_of_heat_capacity_that_carries_half_the_heat": 0.37}, "frequency_below_which_heat_is_carried_cm-1": {"50%": 65, "90%": 198}, "percent_of_heat_by_frequency_cm-1": {"0 to 50": 30, "50 to 100": 42, "100 to 150": 13, "150 to 200": 5, "200 to 250": 2, "250 to 300": 2, "300 to 350": 3, "over 350": 3}, "percent_of_heat_by_branch": {"1": 19, "2": 22, "3": 19, "4": 8, "5": 5, "6": 3, "7 to 54": 24}, "modes_that_carry_the_most_heat": [{"branch": 3, "at": "q = (0, 1/5, 0)", "equivalent_wavevectors": 2, "frequency_cm-1": 48, "speed_km_per_s": 6.1, "lifetime_ps": 30, "percent_of_heat": 5.1}, {"branch": 3, "at": "q = (0, 1/5, 1/5)", "equivalent_wavevectors": 4, "frequency_cm-1": 53, "speed_km_per_s": 5.4, "lifetime_ps": 16, "percent_of_heat": 3.5}, {"branch": 3, "at": "q = (1/7, 0, 0)", "equivalent_wavevectors": 2, "frequency_cm-1": 63, "speed_km_per_s": 6.2, "lifetime_ps": 12, "percent_of_heat": 2.7}, {"branch": 2, "at": "q = (0, 1/5, 1/5)", "equivalent_wavevectors": 4, "frequency_cm-1": 32, "speed_km_per_s": 3.1, "lifetime_ps": 30, "percent_of_heat": 2.2}, {"branch": 2, "at": "q = (1/7, 0, 0)", "equivalent_wavevectors": 2, "frequency_cm-1": 33, "speed_km_per_s": 3.4, "lifetime_ps": 31, "percent_of_heat": 2.1}, {"branch": 3, "at": "q = (1/7, 0, −1/5)", "equivalent_wavevectors": 2, "frequency_cm-1": 63, "speed_km_per_s": 5.8, "lifetime_ps": 13, "percent_of_heat": 2.1}, {"branch": 3, "at": "q = (0, 0, 1/5)", "equivalent_wavevectors": 2, "frequency_cm-1": 30, "speed_km_per_s": 4.1, "lifetime_ps": 25, "percent_of_heat": 1.6}, {"branch": 2, "at": "q = (1/7, 1/5, 0)", "equivalent_wavevectors": 4, "frequency_cm-1": 40, "speed_km_per_s": 3.2, "lifetime_ps": 17, "percent_of_heat": 1.6}], "heat_capacity_weighted_anharmonic_linewidth_percent_of_frequency": 2.4, "cubic_forces_at_classical_thermal_displacements_percent_of_harmonic": 18, "four_phonon_percent_of_heat_carrying_phonons_scattering": 13, "tunnelling_percent_of_conductivity": 8}, "ground_state": {"method": "r²SCAN", "program": "dft", "energy_above_hull_meV_per_atom": 7, "magnetic_order": "antiferromagnetic", "kind_of_order_is_decided_in_this_method": false}, "notes_on_the_results": {"notes": ["The conductivity would be 16% higher without four-phonon scattering, and 1% lower in the relaxation-time approximation.", "Our own correction for the longest sound waves, which phono3py's mesh samples poorly, gives 12% of the conductivity.", "The grains' walls are taken to scatter every phonon. The conductivity in grains includes 0.39 W/(m K) of tunnelling, which was calculated again with the walls' scattering added to the modes' widths. The values by axis within one grain include tunnelling.", "Tunnelling isn't calculated again for the mean values without four-phonon scattering and with one isotope of each element, but is held at 0.39 W/(m K).", "By the fitted force constants, the lowest optical mode at Γ is 56 cm⁻¹, moving the atoms mostly along a, with 46% of its kinetic energy on Te, 31% on O (11% on O2 and 10% on O1) and 22% on Ge; and the lowest mode of the waves that double the cell, at q = (0, 0, 1/2), is 32 cm⁻¹, with 37% of its kinetic energy on Te, 26% on O, 19% on Ge and 18% on Ag. Under 40 cm⁻¹ the fit can be off by tens of cm⁻¹, and can hide a weak instability. A mode can be low because its atoms are heavy, so these shares needn't show which atom is held most loosely.", "A separate calculation of its harmonic spectrum, by frozen waves, found no imaginary mode at its own wavevectors.", "The remaining notes are on the crystal's structure and ground state.", "The crystal's relaxation began in space group P-31c with 18 atoms in the primitive cell, and didn't keep that symmetry.", "The magnetic order is undecided, since the states that were compared may fill their orbitals differently.", "Against the structure on which the magnetic orders were first compared, the lowest one's relaxation strains the crystal by up to 2.9% and shifts atoms by up to 0.30 Å.", "Without a U, the gap in r²SCAN of a compound with moments on an open d shell can be several times too narrow."]}, "run_times": {"this_property": ["Drawing of randomly displaced supercells: 4 s on 4 vCPUs (AMD EPYC).", "r²SCAN single point, 44 runs (spin-polarised): from 34 s (144 atoms, 4 k-points) to 3.0 min (180 atoms, 2×2×2 k-mesh) on 16 vCPUs (AMD EPYC), summing to 57 min.", "PBEsol+U single point, 2 runs (36 atoms, 24 k-points, spin-polarised): 23 to 25 s each on 4 vCPUs (AMD EPYC).", "PBEsol+U single point, 2 runs (36 atoms, spin-polarised): 20 s (90 k-points) and 32 s (128 k-points) on 16 vCPUs (AMD EPYC).", "PBEsol+U search for the lowest filling of the orbitals (36 atoms, 6 k-points, spin-polarised, light settings): 19 s on 4 vCPUs (AMD EPYC).", "PBEsol+U relaxation (36 atoms, 54 k-points, spin-polarised, 7 steps): 32 s on 16 vCPUs (AMD EPYC).", "PBEsol+U single point with band energies, 2 runs (36 atoms, 90 k-points, spin-polarised): 43 s (bands at 46 k-points) and 69 s (bands at 121 k-points) on 16 vCPUs (AMD EPYC).", "PBEsol+U DFPT permittivity and Born charges with their ground state (36 atoms, 54 k-points, further k-points of its own for the field's response, spin-polarised): 2.5 min on 16 vCPUs (AMD EPYC).", "phono3py and FourPhonon, phonon Boltzmann transport with three-phonon scattering and randomly sampled four-phonon processes, after a fit of force constants to given forces (18 atoms, 350 three-phonon q-points): 4.2 min on 16 vCPUs (AMD EPYC).", "Together these used 18 vCPU-hours."]}}